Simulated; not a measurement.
{"material": "amorphous W₆₂Ta₂₇Ni₁₁", "nominal_atomic_percent": {"Ni": 11.0, "Ta": 27.0, "W": 62.0}, "how_its_cells_were_made": "The learned potential PET-MAD-S 1.6 cooled 6 melts of about 100 atoms (starting temperature 3000 to 3600 K) at 24 to 210 K/ps, with its pressure corrected to DFT's, to 45% of their starting temperature, and then to 300 K in a few ps. VASP, in r²SCAN at one k-point, without spin, then relaxed each glass's atoms and volume at 0 K. So fast a quench leaves more disorder than a real glass has, and the composition may really crystallise or unmix.", "cell": "Number 1 of 6. One cell's values scatter about the glass's.", "atoms_in_the_cell": {"Ni": 11, "Ta": 26, "W": 60}, "structure": {"method": "A learned potential's quench, relaxed in r²SCAN by VASP.", "cubic_cell_side_angstrom": 11.65, "positions_angstrom": {"Ni": [[3.87, 5.57, 6.8], [11.64, 3.04, 2.57], [3.16, 9.22, 8.55], [5.64, 7.25, 9.54], [7.06, 8.85, 8.57], [11.33, 1.99, 0.08], [0.15, 11.15, 4.45], [8.92, 4.49, 5.6], [1.05, 6.47, 10.98], [10.46, 9.74, 6.3], [10.21, 5.64, 0.3]], "Ta": [[8.05, 6.24, 10.13], [2.05, 10.95, 2.24], [10.38, 6.42, 6.08], [10.61, 3.49, 7.41], [7.41, 3.27, 10.54], [11.55, 11.0, 11.54], [2.12, 4.32, 3.01], [1.52, 2.16, 7.22], [6.69, 11.06, 0.69], [7.75, 5.14, 1.29], [8.16, 1.94, 5.96], [3.68, 0.43, 8.8], [5.26, 8.73, 4.48], [5.09, 10.18, 7.15], [3.05, 8.06, 6.15], [10.83, 0.73, 6.46], [10.04, 5.21, 3.23], [0.19, 6.8, 1.96], [0.78, 4.23, 0.45], [7.97, 0.85, 2.86], [5.67, 4.9, 8.72], [4.43, 9.39, 1.36], [1.62, 10.79, 6.98], [8.23, 10.91, 7.38], [6.47, 0.55, 9.86], [10.4, 8.17, 11.2]], "W": [[3.25, 10.64, 4.65], [1.68, 1.7, 1.39], [7.93, 6.48, 7.24], [6.2, 4.53, 5.87], [7.73, 3.64, 3.61], [0.23, 3.75, 5.07], [9.57, 8.34, 8.3], [8.56, 10.24, 10.21], [5.18, 9.88, 10.18], [3.69, 1.88, 3.04], [7.23, 9.45, 2.97], [6.98, 8.35, 0.01], [3.64, 3.46, 0.88], [5.8, 2.15, 4.5], [8.94, 1.47, 8.7], [3.22, 4.93, 10.5], [5.69, 7.11, 2.12], [11.48, 1.42, 9.37], [4.21, 6.18, 4.42], [0.94, 4.2, 9.37], [0.55, 8.07, 7.34], [3.1, 6.27, 1.31], [9.09, 10.17, 1.35], [5.24, 4.43, 2.89], [8.83, 7.52, 1.73], [3.97, 1.07, 6.09], [9.99, 3.71, 10.24], [6.07, 2.04, 7.63], [1.47, 1.44, 4.41], [8.14, 4.06, 8.05], [2.61, 6.63, 8.68], [9.28, 10.85, 4.43], [2.21, 2.09, 10.36], [2.73, 8.14, 3.16], [1.33, 5.2, 6.96], [0.7, 8.89, 4.81], [1.03, 6.37, 4.59], [6.28, 2.34, 1.29], [5.55, 5.31, 11.58], [10.92, 6.17, 9.01], [3.6, 3.44, 8.01], [0.96, 8.75, 9.73], [7.35, 6.49, 4.3], [1.57, 8.66, 0.65], [4.86, 2.66, 10.34], [3.24, 3.64, 5.3], [10.82, 10.57, 8.82], [4.18, 0.57, 0.34], [9.83, 8.06, 4.03], [10.88, 0.58, 2.22], [2.54, 10.61, 10.79], [9.41, 2.99, 1.4], [3.66, 7.78, 10.85], [7.77, 8.74, 5.88], [11.33, 9.48, 2.36], [5.2, 11.44, 3.0], [5.53, 7.33, 6.91], [10.01, 2.19, 4.18], [8.98, 0.95, 11.5], [6.63, 11.29, 5.24]]}}, "density": {"method": "The volume that VASP's r²SCAN gave after the learned potential's quench.", "known_error": "Against 31 measured amorphous metals it was 3% high on average, and its root-mean-square error in a change was 9%.", "g_per_cm3": 17.2}, "resistivity": {"method": "Calculated by the Kubo–Greenwood formula, in r²SCAN without spin, by our plane-wave PAW DFT code, at 500 eV on a shifted 3×3×3 mesh. The formula's delta function is broadened to a half-width of 0.1 eV at 1/e of its height. The conductivity is averaged over the axes. The structure is VASP's relaxed one, with no thermal motion, so the temperature enters only by the Fermi function. Spin–orbit coupling, localisation beyond the cell, and a real sample's impurities, voids and surfaces are left out.", "known_error": "It narrowly missed our bar on 93 measured amorphous metals with under 40% of Mn, Fe and Co. It was about 10% low on average, and the root-mean-square error of the logarithm was 26% (32% among films), against 53% for one constant. By a split made afterwards, the 71 that are based on transition metals give 21% against 28%, with 83% of clearly different pairs in the right order, where our bar is 85%. All ten that measure over 300 µΩ cm came out at 0.4 to 0.7 of that. Only one of the 93 held nitrogen, and none was a boride or phosphide of an early transition metal.", "at_300_k_microohm_cm": 135.0, "at_other_broadenings_microohm_cm": {"0.05 eV": 139.0, "0.2 eV": 132.0, "0.4 eV": 130.0}, "notes_on_the_results": {"cautions": ["Among the checked alloys that were calculated at 100 to 200 µΩ cm, one constant did as well as this method (22%), so a small difference from another such alloy may not be real."]}}, "density_of_states": {"method": "Our sums over the same levels, in r²SCAN without spin, by our plane-wave PAW DFT code, each broadened by exp(−x²/s²) with s = 0.15 eV, and counting both spins.", "known_error": "It wasn't checked against measurements. A measured Sommerfeld coefficient is larger than the bare one, by the electrons' coupling to vibrations and spins.", "at_the_fermi_level_per_ev_and_atom": 0.78}, "run_times": ["r²SCAN ground state and Kubo–Greenwood sums in our DFT code (97 atoms): 349 s on 16 vCPUs (AMD EPYC)."]}